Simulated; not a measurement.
{"formula": "NaBaHgAs", "space_group": "F-43m", "property": "band gap", "method": {"name": "HSE06, without phonons or spin–orbit coupling, but for the values that name the coupling", "program": "dft", "known_error": "In our tests on 150 semiconductors to which it gave 1 to 4 eV, HSE06 missed the measured gap by 0.3 eV on average, and was up to about 1 eV too narrow in ionic ones."}, "notes": ["HSE06's band edges were sought on its k-mesh, at points where the ground state's bands lie at or near their edges, and where its own levels pointed to a narrower gap. So a place that symmetry doesn't fix is usually taken from those bands, and is only rough.", "The change that spin–orbit coupling makes to the gap is from HSE06 made self-consistent with it.", "In our tests on 16 gaps under 4 eV, HSE06 with the coupling was 0.2 eV narrower than measured on average, and it can be 1 eV narrower in an ionic crystal.", "Coordinates of k are in the reciprocal axes of the conventional cell."], "structure": {"cell": {"a": 7.703}, "sites": [["Na", "4a", 0, 0, 0], ["Ba", "4b", 0.5, 0.5, 0.5], ["Hg", "4c", 0.25, 0.25, 0.25], ["As", "4d", 0.75, 0.75, 0.75]], "relaxed_in": "r²SCAN+rVV10", "starting_structure": "a calculated one from the Alexandria database"}, "values": {"band_gap_eV": 1.11, "gap_type": "indirect", "valence_top_at": "L", "conduction_bottom_at": "near k = (0.42, 0, 0)", "least_direct_gap_eV": 1.35, "least_direct_gap_at": "L", "band_gap_with_spin_orbit_eV": 1.03, "least_direct_gap_with_spin_orbit_eV": 1.15}, "ground_state": {"method": "r²SCAN+rVV10", "program": "dft", "energy_above_hull_meV_per_atom": 67, "band_gap_eV": 0.97, "band_gap_with_spin_orbit_eV": 0.9, "magnetic_order": "none"}, "run_times": {"this_property": ["HSE06 single point with band energies (4 atoms, 5×5×5 k-mesh, bands at 3 k-points): 18 s on 16 vCPUs (Intel Xeon).", "HSE06 single point with band energies (4 atoms, 3×3×3 k-mesh, bands at 4 k-points): 10 s on 16 vCPUs (Intel Xeon).", "HSE06+SOC single point with band energies (4 atoms, 3×3×3 k-mesh, bands at 4 k-points): 33 s on 16 vCPUs (Intel Xeon).", "Together these used 16 vCPU-minutes."]}}